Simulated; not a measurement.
{"title": "Ligand swap with a co-reactant, on α-cristobalite SiO₂(101) with 4.9 single silanols per nm²: first WF₆ binds at O–H and loses F as HF; and in this step AlMe₃ monomer swaps Me for the grafted group's F", "sort": "ligand swap with a co-reactant", "process": "Steps of this sort occur in a co-reactant's half-cycle of atomic layer deposition. These molecules and this surface are one of many combinations that were calculated for comparison, and need not be a working process.", "equation": "O–WF₅* + AlMe₃ → O–WMeF₄* + AlMe₂F", "notation": "A star marks what is bound to the surface. The atoms before a grafted atom count the surface's hydrogens that its ligands have taken, and it may be bonded to more. Me is methyl. AlMe₃ arrives as a monomer. Such compounds can form dimers or chains, and the energies leave out what it takes to part those.", "surface": "α-cristobalite SiO₂(101) with 4.9 single silanols per nm², carrying the product of O–H* + WF₆ → O–WF₅* + HF. Its W atom is bonded to one O of the face's own", "molecules": ["WF₆, tungsten hexafluoride", "AlMe₃, trimethylaluminium (TMA)"], "series": [{"series": "on α-cristobalite SiO₂(101) with 4.9 single silanols per nm²: first MF₆ binds at O–H and loses F as HF; and in this step AlMe₃ monomer swaps Me for the grafted group's F", "what_changes": "the central atom M", "here": "W"}], "method": {"slab": "The slab was cut from the bulk crystal, with two sheets of tetrahedra. Its lowest layers are held at the bulk's places, and their cut bonds are capped with H. Its top was annealed with the learned potential PET-MAD-S 1.6, and r²SCAN+rVV10 then chose among several forms. The cell has r²SCAN+rVV10's own lattice constants. For this record DFT relaxed all but the 40 held atoms of the slab's 117 (WSi₃₂H₁₅O₆₄F₅), in a periodic cell of 12.86 by 12.86 Å at 99° (1.63 nm²) that is 27.5 Å high.", "dft": "Plane-wave PAW DFT in our DFT code, with a cutoff of 570 eV (around which the plane waves fade out), the Γ point alone, Gaussian smearing of 0.01 eV and a dipole correction. Each gas is one molecule in a box, at the same cutoff. Structures were converged on r²SCAN+rVV10's own forces, to 0.03 eV/Å unless a doubt says otherwise, by our optimiser, in which a learned potential only chooses the next point. Each energy is then a single point with a search for lower electronic states, magnetic ones included. The values in HSE06-D3(BJ), rev-vdW-DF2 and RPBE are such single points on r²SCAN+rVV10's structures, and not those methods' own minima or saddles. RPBE has no dispersion term, so can put a state that dispersion binds, as it does a large adsorbed molecule, far too high.", "search": "Paths were searched with the potential PET-MAD (PET-MAD-S 1.6, learned from r²SCAN without spin), with D3(BJ) added. From 4 choices of reacting atoms it relaxed 224 poses with the bonds half made, tried to climb from 39 of them to saddles, and drove the bonds from 20 other starts, and found 35 paths, repeats included. A second learned potential made 181 further searches for saddles and relaxed 200 poses of the adsorbed gas. The path that is given began as the second potential's proposal. 8 of the lowest paths were then tried in DFT. The record gives one that runs downhill from the gas if there is one, and otherwise the lowest, preferring those without side reactions. Each saddle has a negative curvature in DFT, and was followed down on both sides. A lower path, or another reaction altogether, may exist. Any barrier between the gas and the path's start wasn't searched for in DFT.", "clusters": "A value “on a cluster” is the slab's in HSE06-D3(BJ), plus the named method's less HSE06-D3(BJ)'s on C3H14AlF5O2SiW, which is cut from each structure around the reacting atoms, with H on its 4 cut bonds. A gas is its own cluster. Those runs are our DFT code's, all-electron and scalar-relativistic, with the functionals in x2c-TZVPPall with added diffuse functions, and with no counterpoise correction. Whatever the cluster leaves out, such as most of a molecule's binding by dispersion, stays the hybrid's. As a test of the cut, the change from r²SCAN+rVV10 to HSE06-D3(BJ) in the reaction energy differs by 0.01 eV between cluster and slab, or 2% of that value.", "zero_point_terms": "They are harmonic, from the vibrations of 20 atoms at and around the reacting bonds, with all the others held. Each is for r²SCAN+rVV10's own states, and needn't suit a method whose value is between others.", "warnings": "The optimiser's points go through the program's interface for dynamics, which can warn of a trajectory's energy whenever the search jumps to an unrelated structure. A real change of electronic state at a given structure shows against its single point, and is then listed as a doubt."}, "known_errors": ["This sort of step hasn't been checked against measurements. Where 17 of our saddles' energies from the gas were set against experiments, mostly for small molecules on silicon and metals, r²SCAN+rVV10 was off by 0.38 eV on average (70% of their mean size), and too low in 16. On the same structures the error was 0.30 eV (55%) in rev-vdW-DF2, 0.28 eV (51%) in RPBE.", "In 97 random steps of this kind, searched with one potential, a second search with twice the tries found a path more than 0.1 eV lower, or one with no barrier, in 16, where barriers averaged 0.9 eV. Three slower ones hadn't ended, and neither search can find a mechanism that wasn't among its routes.", "On our structures, mostly of non-metals, VASP's single points repeated 133 of r²SCAN+rVV10's barriers to 0.008 eV on average (1% of their mean size), and 159 reaction energies to 0.012 eV (1%). A finer k-mesh moved such values by under 0.01 eV on average (under 1%), and by 0.17 eV at most.", "Energies are electronic ones, extrapolated to no smearing, with no zero-point, thermal or entropy terms and no spin–orbit coupling. They hold for this slab and coverage, and the slab's size wasn't varied for this case."], "doubts": ["Some of these results are doubtful; see the notes after them."], "reacting_bonds": {"site_and_mechanism": "through a ring of four atoms", "bonds_to_form": ["W112–C119", "Al118–F114"], "bonds_to_break": ["C119–Al118"], "bonds_free_to_break_or_stay": ["W112–F114"]}, "outcome": "One saddle was found on the path.", "values": [{"quantity": "barrier", "definition": "The energy of the saddle less that of the adsorbed complex. The path itself starts 0.45 eV above the latter, and no barrier between those two was calculated.", "eV": null}, {"quantity": "saddle's energy from the gas", "definition": "The energy of the saddle less that of the reactants apart. It's negative where the saddle lies below the gas's level.", "eV": null}, {"quantity": "reverse barrier", "definition": "The energy of the saddle less that of the path's end.", "eV": {"r²SCAN+rVV10": 0.38, "HSE06-D3(BJ)": 0.48, "rev-vdW-DF2": 0.32, "RPBE": 0.16, "ωB97M-V on a cluster": 0.64}, "agreement": "The slab's 3 methods with dispersion span 0.16 eV, or 42% of r²SCAN+rVV10's value.", "zero_point_term_to_add_eV": {"r²SCAN+rVV10": -0.04}}, {"quantity": "adsorption energy", "definition": "The energy of the adsorbed complex less that of the reactants apart. It's negative where the gas binds, before it reacts. Only places near the reacting sites were searched.", "eV": {"r²SCAN+rVV10": -1.1, "HSE06-D3(BJ)": -1.08, "rev-vdW-DF2": -0.89, "RPBE": -0.04, "ωB97M-V on a cluster": -1.09}, "agreement": "The slab's 3 methods with dispersion agree on the sign, and span 0.21 eV, or 19% of r²SCAN+rVV10's value. RPBE, without dispersion, has the same sign as r²SCAN+rVV10.", "zero_point_term_to_add_eV": {"r²SCAN+rVV10": 0.07}}, {"quantity": "reaction energy", "definition": "The energy of the products apart less that of the reactants apart. It's negative where the step releases energy. The surface after was relaxed from this path's end, and may not be in its lowest form.", "eV": {"r²SCAN+rVV10": -0.36, "HSE06-D3(BJ)": -0.42, "rev-vdW-DF2": -0.35, "RPBE": -0.22, "ωB97M-V on a cluster": -0.47}, "agreement": "The slab's 3 methods with dispersion agree on the sign, and span 0.07 eV, or 19% of r²SCAN+rVV10's value. RPBE, without dispersion, has the same sign as r²SCAN+rVV10.", "zero_point_term_to_add_eV": {"r²SCAN+rVV10": 0.03}}, {"quantity": "reaction energy before anything leaves", "definition": "The energy of the path's end less that of the reactants apart.", "eV": {"r²SCAN+rVV10": -0.7, "HSE06-D3(BJ)": -0.59, "rev-vdW-DF2": -0.42, "RPBE": 0.55, "ωB97M-V on a cluster": -0.71}, "agreement": "The slab's 3 methods with dispersion agree on the sign, and span 0.28 eV, or 40% of r²SCAN+rVV10's value. RPBE, without dispersion, has the opposite sign to r²SCAN+rVV10.", "zero_point_term_to_add_eV": {"r²SCAN+rVV10": 0.13}}, {"quantity": "desorption energy of what leaves", "definition": "The energy of the products apart less that of the path's end. It includes the surface's relaxation afterwards, and no barrier to it was searched for.", "eV": {"r²SCAN+rVV10": 0.34, "HSE06-D3(BJ)": 0.17, "rev-vdW-DF2": 0.07, "RPBE": -0.77, "ωB97M-V on a cluster": 0.23}, "agreement": "The slab's 3 methods with dispersion agree on the sign, and span 0.27 eV, or 79% of r²SCAN+rVV10's value. RPBE, without dispersion, has the opposite sign to r²SCAN+rVV10.", "zero_point_term_to_add_eV": {"r²SCAN+rVV10": -0.11}}], "rate_constants": {"about": "log₁₀ of rates in s⁻¹ over one saddle at one site, by harmonic transition-state theory. Each takes its method's energies, and r²SCAN+rVV10's quantum vibrations of the atoms that the zero-point terms cover, with those under 50 cm⁻¹ raised to that. The spread is that of the methods with dispersion. It isn't the whole error, since tunnelling, other paths, anharmonic motion and the other atoms' entropy are left out. None is given where a barrier is too low for the theory, or from a molecule that the method binds by under 3kT. They haven't been checked against measurements, and aren't rates of growth or etching.", "tables": [{"of": "Backwards from the path's end over the saddle. The molecule can desorb instead, so this doesn't rank gases by how readily they react.", "rates": [{"celsius": 100, "log10_per_second": {"r²SCAN+rVV10": 7.8, "HSE06-D3(BJ)": null, "rev-vdW-DF2": null, "RPBE": null, "ωB97M-V on a cluster": 4.4}}, {"celsius": 200, "log10_per_second": {"r²SCAN+rVV10": 8.8, "HSE06-D3(BJ)": null, "rev-vdW-DF2": null, "RPBE": null, "ωB97M-V on a cluster": 6.1}}, {"celsius": 300, "log10_per_second": {"r²SCAN+rVV10": 9.5, "HSE06-D3(BJ)": null, "rev-vdW-DF2": null, "RPBE": null, "ωB97M-V on a cluster": null}}, {"celsius": 400, "log10_per_second": {"r²SCAN+rVV10": 10.0, "HSE06-D3(BJ)": null, "rev-vdW-DF2": null, "RPBE": null, "ωB97M-V on a cluster": null}}]}]}, "notes": ["A separate search over sites and conformers found no product of this equation alone that lies more than 0.05 eV below this path's.", "HSE06-D3(BJ)'s values, and those on a cluster that build on them, are less sure, since the program warned of the saddle (dispersion reference change)."], "states": {"about": "All of these are r²SCAN+rVV10's, unless a key names another method. An atom's number is its place in the cell, and a bonded neighbour is any atom within about 1.3 times the sum of the covalent radii, which at a saddle can be a mere contact. Energies count from the surface before the step, with any arriving gas far away. An imaginary wavenumber is from DFT's curvature along a direction that the optimiser's model gave, so its size is a lower limit. Stiff vibrations are the harmonic ones above 1300 cm⁻¹, of the atoms around the reacting bonds alone. A slab's gap and edges are those of the whole thin slab at its k-points, surface states and underside included, so they aren't the material's own. Where a molecule has no bound empty level, its LUMO is a state of its box. The dipole is the whole cell's, and is positive where its positive end is on top.", "in_order": [{"state": "the surface before the step", "is": "a minimum", "lengths_Å": {"W112–F114": 1.84}, "bonded_neighbours_Å": {"W112": "O105 1.83, F116 1.84, F114 1.84, F113 1.85, F117 1.86, F115 1.87", "F114": "W112 1.84"}, "bader_charges_e": {"W112": 3.46, "F114": -0.59}, "gap_eV": {"r²SCAN+rVV10": 3.39, "HSE06-D3(BJ)": 4.57}, "band_edges_from_the_vacuum_eV": {"r²SCAN+rVV10": {"highest_filled": -8.51, "lowest_empty": -5.12}, "HSE06-D3(BJ)": {"highest_filled": -9.4, "lowest_empty": -4.84}}, "dipole_e_Å": -0.3}, {"state": "the arriving gas", "is": "a molecule of AlC₃H₉", "lengths_Å": {"C119–Al118": 1.95}, "bonded_neighbours_Å": {"Al118": "C119 1.95, C123 1.95, C127 1.95", "C119": "H122 1.09, H121 1.09, H120 1.10, Al118 1.95"}, "bader_charges_e": {"Al118": 2.35, "C119": -0.75}, "homo_lumo_gap_eV": {"r²SCAN+rVV10": 5.74, "HSE06-D3(BJ)": 6.4}}, {"state": "the adsorbed complex", "is": "a minimum off the path, the lowest that was found with the gas whole, which may lie at another site", "energy_eV": -1.1, "lengths_Å": {"C119–Al118": 1.96, "Al118–O106": 2.01, "Al118–H109": 2.5}, "bonded_neighbours_Å": {"O106": "H109 0.97, Si82 1.66, Al118 2.01", "H109": "O106 0.97", "Al118": "C119 1.96, C123 1.98, C127 1.99, O106 2.01", "C119": "H121 1.09, H122 1.10, H120 1.10, Al118 1.96"}, "bader_charges_e": {"O106": -1.52, "H109": 0.65, "Al118": 2.41, "C119": -0.72, "sum over the atoms from the gas": 0.06}, "gap_eV": {"r²SCAN+rVV10": 1.1, "HSE06-D3(BJ)": 2.01}, "dipole_e_Å": -0.54, "other_bonds_since_the_reactants": "O106–Al118 formed"}, {"state": "the path's start", "is": "a minimum", "energy_eV": -0.64, "lengths_Å": {"W112–C119": 4.07, "Al118–F114": 2.0, "C119–Al118": 1.96, "W112–F114": 1.93}}, {"state": "the saddle", "is": "a saddle", "energy_eV": -0.32, "lengths_Å": {"W112–C119": 3.19, "Al118–F114": 1.87, "C119–Al118": 2.0, "W112–F114": 2.0}, "angles_deg": {"Al118–C119–W112": 75, "F114–W112–C119": 66, "C119–Al118–F114": 101, "W112–F114–Al118": 117}, "imaginary_wavenumber_per_cm": 70, "bonded_neighbours_Å": {"W112": "O105 1.82, F116 1.84, F113 1.84, F117 1.85, F115 1.86, F114 2.00", "F114": "Al118 1.87, W112 2.00", "Al118": "F114 1.87, C123 1.95, C127 1.97, C119 2.00", "C119": "H121 1.09, H120 1.09, H122 1.10, Al118 2.00"}, "bader_charges_e": {"W112": 3.36, "F114": -0.79, "Al118": 2.42, "C119": -0.7}, "gap_eV": {"r²SCAN+rVV10": 1.54, "HSE06-D3(BJ)": 2.3}, "dipole_e_Å": -0.18}, {"state": "the path's end", "is": "a minimum", "energy_eV": -0.7, "lengths_Å": {"W112–C119": 2.2, "Al118–F114": 1.72, "C119–Al118": 2.59, "W112–F114": 2.24}, "bonded_neighbours_Å": {"W112": "O105 1.84, F113 1.87, F116 1.87, F117 1.88, F115 1.90, F114 2.24, C119 2.20", "F114": "Al118 1.72, W112 2.24", "Al118": "F114 1.72, C123 1.93, C127 1.93, H122 2.01", "C119": "H121 1.09, H120 1.09, H122 1.11, W112 2.20"}, "bader_charges_e": {"W112": 3.22, "F114": -0.84, "Al118": 2.42, "C119": -0.33}, "gap_eV": {"r²SCAN+rVV10": 3.26, "HSE06-D3(BJ)": 4.25}, "dipole_e_Å": 0.29, "other_bonds_since_the_reactants": "Al118–H122 formed"}, {"state": "the surface after the step", "is": "a minimum", "lengths_Å": {"W112–C119": 2.11}, "stiff_vibrations_per_cm": [1398, 1428, 3007, 3105, 3159], "bonded_neighbours_Å": {"W112": "O105 1.83, F116 1.85, F113 1.86, F115 1.88, F117 1.90, C119 2.11", "C119": "H121 1.09, H120 1.09, H122 1.10, W112 2.11"}, "bader_charges_e": {"W112": 3.2, "C119": -0.38}, "gap_eV": {"r²SCAN+rVV10": 3.43, "HSE06-D3(BJ)": 4.52}, "band_edges_from_the_vacuum_eV": {"r²SCAN+rVV10": {"highest_filled": -8.26, "lowest_empty": -4.83}, "HSE06-D3(BJ)": {"highest_filled": -9.03, "lowest_empty": -4.5}}, "dipole_e_Å": -0.21}, {"state": "the leaving gas", "is": "a molecule of AlC₂H₆F", "lengths_Å": {"Al118–F114": 1.66}, "bonded_neighbours_Å": {"F114": "Al118 1.66", "Al118": "F114 1.66, C123 1.94, C127 1.94"}, "bader_charges_e": {"F114": -0.89, "Al118": 2.41}, "homo_lumo_gap_eV": {"r²SCAN+rVV10": 6.15, "HSE06-D3(BJ)": 6.69}}]}, "structures": {"about": "Positions in Å of the reacting groups and the atoms that hold them, with the vacuum along +z. The slab is periodic in its plane, so two bonded atoms may be printed a cell apart. The minima and saddles are r²SCAN+rVV10's.", "the path's start": "O105 4.90 11.61 14.21; W112 4.61 11.13 15.94; F113 4.44 10.81 17.75; F114 6.02 12.34 16.46; F115 3.41 12.50 16.17; F116 5.90 9.81 15.89; F117 3.27 9.94 15.58; Al118 7.71 12.62 17.49; C119 8.10 10.77 18.00; H120 8.32 10.12 17.15; H121 7.30 10.30 18.58; H122 8.99 10.75 18.65; C123 7.05 13.90 18.82; H124 6.26 13.47 19.45; H125 6.65 14.81 18.38; H126 7.85 14.20 19.50; C127 8.76 13.35 15.98; H128 9.77 13.59 16.35; H129 8.85 12.60 15.18; H130 8.30 14.26 15.58", "the saddle": "O105 4.91 11.59 14.24; W112 4.39 11.41 15.97; F113 4.32 11.53 17.81; F114 5.34 13.16 16.21; F115 3.00 12.64 15.81; F116 5.25 9.79 16.12; F117 2.94 10.28 15.79; Al118 7.02 13.11 17.03; C119 7.39 11.14 17.02; H120 7.53 10.61 16.08; H121 6.89 10.49 17.74; H122 8.40 11.32 17.42; C123 6.72 13.90 18.79; H124 5.99 13.35 19.38; H125 6.36 14.93 18.70; H126 7.65 13.94 19.37; C127 8.21 13.94 15.70; H128 9.18 14.10 16.19; H129 8.33 13.24 14.87; H130 7.84 14.90 15.31", "the path's end": "O105 4.92 11.67 14.26; W112 4.27 11.73 15.98; F113 3.85 12.51 17.63; F114 5.16 13.77 15.72; F115 2.98 12.94 15.32; F116 4.87 9.95 16.07; F117 2.71 10.73 16.27; Al118 6.47 14.34 16.67; C119 6.22 11.78 17.00; H120 7.05 11.67 16.31; H121 6.22 10.93 17.68; H122 6.36 12.63 17.71; C123 5.97 15.29 18.26; H124 5.09 14.85 18.73; H125 5.73 16.33 18.03; H126 6.78 15.32 19.00; C127 8.15 14.32 15.70; H128 9.00 14.28 16.39; H129 8.18 13.47 15.02; H130 8.25 15.23 15.10"}, "notes_on_the_results": {"doubts": ["The path's start lies 0.45 eV above the adsorbed complex. No path up to it was converged, so a higher saddle may lie there. Or a much easier way may start from that complex.", "Another proposed path, which might be lower, came to nothing in DFT. The path has a hump, at which no saddle was found."]}, "run_times": ["search for the lowest product with the learned potential PET-MAD and D3(BJ), 2 runs (119 to 130 atoms): 381 to 672 s each on 16 vCPUs (AMD EPYC, Intel Xeon).", "first guesses at the step's saddles with the learned potential PET-MAD and D3(BJ), 2 runs (119 to 130 atoms): 265 to 559 s each on 16 vCPUs (AMD EPYC, Intel Xeon).", "relaxations with a learned potential, and not DFT, 3 runs (117 to 130 atoms): 31 to 53 s each on one shared H100.", "checks of the proposed structures with the learned potential PET-MAD and D3(BJ), 3 runs (119 to 130 atoms): 38 to 369 s each on 8 vCPUs (AMD EPYC, Intel Xeon).", "r²SCAN+rVV10 relaxation in our DFT code, with the learned potential PET-MAD choosing the steps, 15 runs (112 to 130 atoms): 35 to 387 s each on 16 vCPUs (AMD EPYC, Intel Xeon).", "r²SCAN+rVV10 single point in our DFT code, with a search for lower electronic states, 18 runs (112 to 130 atoms): 46 to 250 s each on 16 vCPUs (AMD EPYC, Intel Xeon).", "r²SCAN+rVV10 relaxation of a molecule in our DFT code, with the learned potential PET-MAD choosing the steps, 3 runs (7 to 13 atoms): 19 to 36 s each on 8 vCPUs (AMD EPYC).", "r²SCAN+rVV10 single point of a molecule in our DFT code, with a search for lower electronic states, 3 runs (7 to 13 atoms): 31 to 102 s each on 8 vCPUs (AMD EPYC, Intel Xeon).", "search for the step's paths with the learned potential PET-MAD and D3(BJ) (130 atoms): 7,508 s on 16 vCPUs (AMD EPYC).", "searches for saddles and their ends with a learned potential, and not DFT, 3 runs (130 atoms): 19 to 255 s each on one shared H100.", "turning groups about their bonds, with no energies: 4 s on 4 vCPUs (AMD EPYC).", "r²SCAN+rVV10 search for saddles and their ends in our DFT code, with the learned potential PET-MAD choosing the steps (130 atoms): 11,932 s on 16 vCPUs (Intel Xeon).", "rev-vdW-DF2 single point of a molecule in our DFT code, with a search for lower electronic states, 2 runs (10 to 13 atoms): 33 to 34 s each on 8 vCPUs (AMD EPYC).", "RPBE single point of a molecule in our DFT code, with a search for lower electronic states, 2 runs (10 to 13 atoms): 16 to 22 s each on 8 vCPUs (AMD EPYC).", "HSE06-D3(BJ) single point of a molecule in our DFT code, with a search for lower electronic states, 2 runs (10 to 13 atoms): 43 to 50 s each on 8 vCPUs (AMD EPYC).", "rev-vdW-DF2 single point in our DFT code, with a search for lower electronic states (117 atoms): 36 s on 16 vCPUs (AMD EPYC).", "RPBE single point in our DFT code, with a search for lower electronic states (117 atoms): 98 s on 16 vCPUs (Intel Xeon).", "HSE06-D3(BJ) single point in our DFT code, with a search for lower electronic states (117 atoms): 23 s on one H100.", "rev-vdW-DF2 single points on 4 structures in our DFT code, with a search for lower electronic states (130 atoms): 446 s on 16 vCPUs (Intel Xeon).", "RPBE single points on 4 structures in our DFT code, with a search for lower electronic states (130 atoms): 219 s on 16 vCPUs (Intel Xeon).", "HSE06-D3(BJ) single points on 4 structures in our DFT code, with a search for lower electronic states (130 atoms): 59 s on one H100.", "r²SCAN+rVV10 force constants by finite differences in our DFT code, 5 runs (117 to 130 atoms): 477 to 2,446 s each on 16 vCPUs (AMD EPYC, AMD EPYC 9755, Intel Xeon).", "r²SCAN+rVV10 force constants by finite differences in our DFT code, 2 runs (10 to 13 atoms): 430 to 528 s each on 8 vCPUs (AMD EPYC).", "single points of a molecule or a capped cluster in HSE06-D3(BJ), ωB97M-V, r²SCAN+rVV10, in a triple-zeta basis, in our DFT code, 7 runs (10 to 27 atoms): 6 to 68 s each on 8 vCPUs (AMD EPYC)."]}